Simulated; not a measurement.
{"formula": "Sc3NiPd", "space_group": "P2_1/m", "property": "Bader charges", "method": {"name": "r²SCAN, with Bader's analysis of the density", "program": "our DFT code", "known_error": "In our tests on over 100 crystals, our DFT code's and VASP's mean charges of an element differed by 0.01 e in the median, and by about 0.3 e at most, in perchlorates, where our DFT code's match a calculation with all the electrons."}, "notes": ["Sites are numbered by element in the order of the structure's list, and are given only where an element's atoms differ by 0.05 e or more.", "A Bader charge is not an oxidation state: in a salt it's usually smaller, and in an alloy it also counts how the atoms share the space.", "Our own script averages the atoms' charges, and gives any maximum of the density on a bond between two like atoms of a non-metal or metalloid to those atoms.", "Electrons between the atoms, as in an electride, count as an atom's unless the density has a maximum there."], "structure": {"cell": {"a": 6.593, "b": 4.264, "c": 7.098, "beta": 107.67}, "sites": [["Sc", "2e", 0.0601, 0.25, 0.2254], ["Sc", "2e", 0.3209, 0.25, 0.9172], ["Sc", "2e", 0.657, 0.25, 0.4224], ["Ni", "2e", 0.0623, 0.25, 0.5848], ["Pd", "2e", 0.6976, 0.25, 0.8353]], "relaxed_in": "r²SCAN", "starting_structure": "a calculated one from the Alexandria database"}, "values": {"mean_charges_e": {"Sc": 1.42, "Ni": -1.65, "Pd": -2.61}, "charges_of_unlike_sites_e": {"Sc1": 1.48, "Sc2": 1.32, "Sc3": 1.46}, "mean_basin_volumes_Å3": {"Sc": 12.7, "Ni": 21.8, "Pd": 35.1}}, "ground_state": {"method": "r²SCAN", "program": "our DFT code", "energy_above_hull_meV_per_atom": 38, "magnetic_order": "none"}, "run_times": {"this_property": ["Our DFT code, r²SCAN single point with Bader charges (10 atoms, 480 k-points): 19 s on 16 vCPUs (AMD EPYC)."]}}